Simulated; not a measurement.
{"series": "S in place of Co at the grain boundaries of CoSi2 (fluorite)", "what_changes": "the boundary", "about": "These values are gathered from the members' own records, and the series may have further members that aren't given here. A pair of members is compared in the methods that have both. The methods disagree on it if two put it in opposite orders, each by more than any stated margin, and it's otherwise too close to tell if one is within that margin. Signs are counted likewise. A percentage is null where the mean size is within the margin. Agreement between methods doesn't show that they're right.", "quantities": [{"quantity": "segregation energy, in eV: the guest's lowest form at the boundary less its lowest in the bulk, so negative where it's bound", "methods_and_checks": ["r²SCAN relaxations, from a learned potential's search, with the other methods as single points on those structures, scaled to their own lattices. They're at 0 K, with one guest in a small periodic cell. A guest is kept to its named sort of site, in the bulk too, though it may prefer another. In our tests on 6 cases in conducting compounds, twice the area moved the lowest segregation energy by 0.03 eV on average (3% of the mean size, and at most 0.05 eV), and the change in the work of separation by 0.02 eV on average (2% of the mean size, and at most 0.03 eV). Harder searches on other potentials found a form over 0.05 eV lower, in the bulk or at the boundary, in 1 of 20 random cases, and on the faces in 1 of 20. The wider cells were of NiAl, RuAl and TiN, the searches were in those, ZrN and TaN, and neither had a silicide or an antisite. The perfect crystal's energy, from which a segregation energy counts, is corrected to a cell of 324 sites, by r²SCAN's change there, in every method. Too few measurements could be compared to pass or fail our segregation energies in conducting compounds. Against the only one, a loosely measured free energy in NiAl, r²SCAN bound the guest too strongly, by 438% of the measured size."], "members": [{"member": "Σ3 (112)[1-10] symmetric tilt boundary", "r²SCAN": -0.44, "PBEsol": -0.51, "RPBE": -0.41}, {"member": "Σ9 (221)[1-10] symmetric tilt boundary", "r²SCAN": 0.12, "PBEsol": 0.07, "RPBE": 0.07}, {"member": "Σ11 (113)[1-10] symmetric tilt boundary", "r²SCAN": -0.77, "PBEsol": -0.64, "RPBE": -0.72}, {"member": "Σ5 (310)[001] symmetric tilt boundary", "note": "A form at the boundary that relaxed about 0.3 eV lower isn't counted, since in it the guest or a host's atom moved to the other element's site.", "r²SCAN": -0.38, "PBEsol": -0.31, "RPBE": -0.33}], "agreement": {"margin": 0.05, "all methods": {"on_each_member's_sign": {"agree": 4, "disagree": 0}, "on_each_pair's_order": {"agree": 6, "disagree": 0}}, "PBEsol against r²SCAN": {"on_each_member's_sign": {"agree": 4, "disagree": 0}, "on_each_pair's_order": {"agree": 6, "disagree": 0}, "mean_difference": 0.02, "mean_absolute_difference_as_percent_of_the_mean_size": 18.7, "mean_absolute_difference_in_changes_between_members_as_percent_of_their_mean_size": 26.4}, "RPBE against r²SCAN": {"on_each_member's_sign": {"agree": 4, "disagree": 0}, "on_each_pair's_order": {"agree": 6, "disagree": 0}, "mean_difference": 0.02, "mean_absolute_difference_as_percent_of_the_mean_size": 10.5, "mean_absolute_difference_in_changes_between_members_as_percent_of_their_mean_size": 11.7}}}, {"quantity": "change in the ideal work of separation, in eV for each guest, when the boundary is parted into two free faces, with the guest in its lowest form on or just under either face", "methods_and_checks": ["r²SCAN relaxations, from a learned potential's search, with the other methods as single points on those structures, scaled to their own lattices. They're at 0 K, with one guest in a small periodic cell. A guest is kept to its named sort of site, in the bulk too, though it may prefer another. In our tests on 6 cases in conducting compounds, twice the area moved the lowest segregation energy by 0.03 eV on average (3% of the mean size, and at most 0.05 eV), and the change in the work of separation by 0.02 eV on average (2% of the mean size, and at most 0.03 eV). Harder searches on other potentials found a form over 0.05 eV lower, in the bulk or at the boundary, in 1 of 20 random cases, and on the faces in 1 of 20. The wider cells were of NiAl, RuAl and TiN, the searches were in those, ZrN and TaN, and neither had a silicide or an antisite. Too few measurements could be compared to pass or fail our changes to cohesion in conducting compounds. r²SCAN had the right sign for 0 of 2 guests that mechanical tests find to strengthen NiAl's boundaries, or for 2 of 2 with the guest left where the cut finds it. No other compound was checked."], "members": [{"member": "Σ3 (112)[1-10] symmetric tilt boundary", "note": "So its faces are metastable, and the value of a guest that disturbs them is unsure by up to about 0.9 eV.", "r²SCAN": -3.2, "PBEsol": -2.98, "RPBE": -2.91}, {"member": "Σ9 (221)[1-10] symmetric tilt boundary", "r²SCAN": -2.58, "PBEsol": -2.23, "RPBE": -2.38}, {"member": "Σ11 (113)[1-10] symmetric tilt boundary", "note": "In r²SCAN, on the faces, the cell without the guest is magnetic, which may be an artefact. So its faces are metastable, and the value of a guest that disturbs them is unsure by up to about 0.6 eV.", "r²SCAN": -2.12, "PBEsol": -1.99, "RPBE": -2.03}, {"member": "Σ5 (310)[001] symmetric tilt boundary", "note": "A form at the boundary that relaxed about 0.3 eV lower isn't counted, since in it the guest or a host's atom moved to the other element's site. In r²SCAN and RPBE, on the faces, the cell without the guest is magnetic, which may be an artefact. So its faces are metastable, and the value of a guest that disturbs them is unsure by up to about 0.6 eV. ", "r²SCAN": -3.38, "PBEsol": -3.29, "RPBE": -3.1}], "agreement": {"margin": 0.05, "all methods": {"on_each_member's_sign": {"agree": 4, "disagree": 0}, "on_each_pair's_order": {"agree": 6, "disagree": 0}}, "PBEsol against r²SCAN": {"on_each_member's_sign": {"agree": 4, "disagree": 0}, "on_each_pair's_order": {"agree": 6, "disagree": 0}, "mean_difference": 0.198, "mean_absolute_difference_as_percent_of_the_mean_size": 7.0, "mean_absolute_difference_in_changes_between_members_as_percent_of_their_mean_size": 19.8}, "RPBE against r²SCAN": {"on_each_member's_sign": {"agree": 4, "disagree": 0}, "on_each_pair's_order": {"agree": 6, "disagree": 0}, "mean_difference": 0.215, "mean_absolute_difference_as_percent_of_the_mean_size": 7.6, "mean_absolute_difference_in_changes_between_members_as_percent_of_their_mean_size": 15.5}}}]}